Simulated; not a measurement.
{"formula": "C16H8F4N2S2", "space_group": "P2_1/c", "property": "point defect", "of": {"defect": "S vacancy"}, "method": {"name": "r²SCAN+rVV10 supercell at one k-point, searched from several starting structures in PBEsol, corrected for its size, and set against HSE06's band edges", "program": "VASP 6.6.1, with our DFT code for the band edges and the permittivity, and pydefect 0.10.1 for the correction", "known_error": "Seven anion vacancies' levels were 0.6 eV from measured ones on average; formation energies were 0.5 eV off for Schottky and Frenkel pairs, nearly all in halides, and a like calculation of neutral oxygen vacancies was 0.8 eV off."}, "notes": ["Charges from +2 to −2 were calculated, in a supercell of 128 atoms whose images lie 9.3 Å apart. There, at one mean-value k-point, away from Γ, VASP relaxed 14 defect structures with PBEsol, and then, with r²SCAN+rVV10, the best at each charge that the defect held. A relaxation stops, often at its first step in the second functional, once it is predicted to gain under 4 meV more in the first or 8 meV in the second, and that gain is counted. One that runs out of steps may have up to 50 meV left. The size correction (after Kumagai and Oba) uses a static permittivity of 3.2 to 3.7 by axis.", "Only the nearest neighbours are listed, so longer bonds may be left out.", "The remaining notes are on the crystal's structure and ground state.", "In a crystal of molecules, the gap in r²SCAN+rVV10 was typically 35 to 45% narrower than by G₀W₀ in our tests."], "caution": "Some of these results are doubtful; see the notes after them.", "values": {"stable_charges": null, "transition_levels": null, "formation_energy_with_fermi_level_at_valence_band_top_eV": null, "formation_energy_with_fermi_level_in_mid_gap_eV": null}, "structure": {"cell": {"a": 5.6, "b": 7.469, "c": 16.938, "beta": 92.32}, "sites": [["C", "4e", 0.0177, 0.0283, 0.3448], ["C", "4e", 0.0308, 0.0474, 0.7287], ["C", "4e", 0.1619, 0.6306, 0.1224], ["C", "4e", 0.2504, 0.0145, 0.7674], ["C", "4e", 0.3259, 0.6333, 0.5126], ["C", "4e", 0.3352, 0.0234, 0.057], ["C", "4e", 0.4118, 0.5953, 0.2305], ["C", "4e", 0.495, 0.6538, 0.4552], ["H", "4e", 0.1026, 0.6293, 0.7442], ["H", "4e", 0.1883, 0.01, 0.3761], ["H", "4e", 0.2959, 0.0734, 0.8245], ["H", "4e", 0.4173, 0.1289, 0.2407], ["N", "4e", 0.3707, 0.6665, 0.1586], ["S", "4e", 0.1014, 0.7069, 0.0242], ["F", "4e", 0.1747, 0.0522, 0.1117], ["F", "4e", 0.5, 0.6978, 0.9114]], "relaxed_in": "r²SCAN+rVV10", "starting_structure": "a measured one from the Crystallography Open Database"}, "ground_state": {"method": "r²SCAN+rVV10", "program": "our DFT code", "energy_above_hull_meV_per_atom": 362, "magnetic_order": "none"}, "notes_on_the_results": {"notes": ["The band edges are HSE06's, by our DFT code, 3.8 eV apart. Aligned by the mean electrostatic potential, HSE06's valence-band top lies 0.39 eV below r²SCAN+rVV10's, and its conduction-band bottom 0.34 eV above r²SCAN+rVV10's, whose gap is 3.07 eV with the supercell's settings. Unless it is said below, a deep level stays put while those edges move, so its depth changes by that edge's shift.", "The defect's levels aren't settled, since the perfect crystal itself may gain by the distortion that the defect sets off.", "What follows is what came out all the same, and none of it is settled. The states that are counted give no level in the gap.", "At a charge of 0, one H atom nearby moves 2.2 Å towards the site, and then has 1 C at 1.08 Å, while 3 other H atoms move 1.1 to 2.0 Å, and two C have formed a bond of 1.50 Å.", "Formation energy, not settled: 0.20 eV with the Fermi level in mid-gap (0.20 eV at the valence-band top and 0.20 eV at the conduction-band bottom), with a chemical potential, counted from the element at 0 K, of 0.00 eV for S, in equilibrium with elemental S. By these energies the crystal can't form from F₂, H₂ and N₂ at 1000 K and 1 bar (−1.09 eV for F, −0.71 eV for H and −1.03 eV for N), so, of the growths that its competing phases allow, the one that needs the least of those gases is taken, whether or not it is the best. These energies put the crystal 361 meV per atom above its competing phases of other formulas, so it is taken as level with them, which narrows the chemical potentials' range or fixes them.", "The remaining notes are on the crystal's structure and ground state.", "Its volume ends 7% smaller than in the measured structure from which it began. The calculation leaves out thermal and zero-point expansion."]}, "run_times": {"this_property": ["Our DFT code, r²SCAN single point, 2 runs (64 atoms): 9 s (12 k-points) and 23 s (70 k-points) on 16 vCPUs (Intel Xeon).", "Our DFT code, r²SCAN single point with band energies, 4 runs (64 atoms): from 18 s (30 k-points, bands at 4 k-points) to 41 s (12 k-points, bands at 57 k-points) on 16 vCPUs (Intel Xeon), summing to 1.8 min.", "Our DFT code, HSE06 single point with band energies (64 atoms, 8 k-points, bands at 2 k-points): 2.0 min on 32 vCPUs (Intel Xeon).", "Our DFT code, r²SCAN DFPT Γ-point phonons, permittivity and Born charges with their ground state (64 atoms, 12 k-points, further k-points of its own for the field's response): 4.2 min on 16 vCPUs (Intel Xeon).", "pydefect, finite-size charge corrections, 18 runs: 2 to 5 s each on 4 vCPUs, summing to 65 s.", "Its runs, timed or not, include those on the perfect crystal, and any on an element, but not those behind its hull of competing phases."]}}